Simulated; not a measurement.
{"formula": "La2Pd8As", "space_group": "Amm2", "property": "relaxed structure and formation energy", "method": {"name": "r²SCAN", "program": "dft", "known_error": "On alloys and other crystals with few anions or none in our tests, it missed measured formation enthalpies by 0.05 eV per atom and volumes by 1.5% on average. Its competing phases and elements may have used any of our builds. Put on one zero, their energies agreed within 0.13 meV per atom in nine of ten, but about one magnetic run in fifty ended in another state."}, "notes": ["A learned potential took the relaxation's first steps, and DFT finished it. No distortion of lower symmetry was looked for, except any that an order of spins or orbitals brings, so the crystal may be unstable against one.", "The hull is built from a list of measured and predicted phases of these elements, in the same method. Most of those were relaxed by a learned potential and then loosely by DFT, which in a few left the potential's cell as it was.", "In our tests the cohesive energies of 22 transition metals missed by 0.4 eV per atom on average, and a compound carries its elements' errors in proportion.", "The states at the Fermi level are averaged over about 0.1 eV.", "A label such as Pd1 counts that element's sites, in the structure's order.", "The formation energy is relative to double hcp La, fcc Pd (ferromagnetic in r²SCAN, unlike the real metal; the moments lower that metal by about 10 meV per Pd atom) and black As (not its usual form).", "Our list of phases has no other structure of this formula, so none was compared."], "values": {"formation_energy_eV_per_atom": -0.758, "energy_above_hull_meV_per_atom": 0, "cohesive_energy_eV_per_atom": 4.72, "band_gap_eV": 0.0, "states_at_fermi_level_per_eV_per_atom": 0.41, "unenhanced_sommerfeld_coefficient_mJ_per_K2_per_mol_of_atoms": 0.98, "density_g_per_cm3": 9.6, "volume_Å3_per_atom": 18.93, "magnetic_order": "none", "dimensions_of_bonding": 3, "is_polar": true, "nearest_neighbours_Å": {"Pd–As": 2.35, "Pd–Pd": 2.68, "La–Pd": 3.0}, "neighbours": {"La": "15 Pd at 3.00 to 3.53 Å and 2 As at 3.45 Å", "Pd1": "2 As at 2.50 Å (121° apart), 6 Pd (2 at 2.84 and 4 at 2.99 Å) and 4 La (2 at 3.50 and 2 at 3.53 Å)", "Pd2": "1 As at 2.35 Å, 4 Pd (2 at 2.72 and 2 at 2.84 Å) and 4 La at 3.26 Å [1 more As at 3.04 Å]", "Pd3": "8 Pd (6 at 2.68 to 2.71 and 2 at 3.16 Å) and 3 La (2 at 3.00 and 1 at 3.02 Å)", "Pd4": "1 As at 2.38 Å, 7 Pd at 2.68 to 2.99 Å and 4 La (2 at 3.47 and 2 at 3.48 Å)", "Pd5": "8 Pd at 2.69 to 2.76 Å and 4 La (2 at 3.29 and 2 at 3.43 Å) [distorted icosahedron]", "As": "5 Pd (1 at 2.35, 2 at 2.38 and 2 at 2.50 Å) and 4 La at 3.45 Å"}, "lowest_mixture_of_other_formulas": [{"formula": "La4Pd12As", "space_group": "Im-3m", "share_of_atoms": 0.603, "formation_energy_eV_per_atom": -0.854, "structure_is_by_analogy": true}, {"formula": "La2Pd21As6", "space_group": "Fm-3m", "share_of_atoms": 0.268, "formation_energy_eV_per_atom": -0.547, "structure_is_by_analogy": true}, {"formula": "LaPd5", "space_group": "P6/mmm", "share_of_atoms": 0.129, "formation_energy_eV_per_atom": -0.594, "structure_is_from": "the Materials Project"}], "energy_above_that_mixture_meV_per_atom": -20}, "structure": {"cell": {"a": 4.367, "b": 17.685, "c": 5.392}, "sites": [["La", "4d", 0, 0.1273, 0], ["Pd", "2a", 0, 0, 0.5041], ["Pd", "2b", 0.5, 0, 0.1672], ["Pd", "4d", 0, 0.2032, 0.4974], ["Pd", "4e", 0.5, 0.1151, 0.5017], ["Pd", "4e", 0.5, 0.2462, 0.2365], ["As", "2b", 0.5, 0, 0.7312]], "relaxed_in": "r²SCAN", "before_relaxation": {"source": "a guess, made by putting other elements into another crystal's structure, and relaxing or resizing it with learned potentials", "space_group": "Amm2", "cell": {"a": 4.382, "b": 17.66, "c": 5.386}, "sites": [["La", "4d", 0, 0.1252, 0], ["Pd", "2a", 0, 0, 0.4994], ["Pd", "2b", 0.5, 0, 0.1582], ["Pd", "4d", 0, 0.2025, 0.4961], ["Pd", "4e", 0.5, 0.1152, 0.4892], ["Pd", "4e", 0.5, 0.2496, 0.2433], ["As", "2b", 0.5, 0, 0.721]]}}, "notes_on_the_results": {"notes": ["The relaxed crystal is itself among the listed phases, one built by analogy with a form of La₂Pd₈P.", "No lower state came from starting with parallel spins."]}, "run_times": {"relaxation_and_ground_state": ["The learned potential PET-MAD, first guess at the structure, which DFT may not use (11 atoms): 9 s on 4 vCPUs (Intel Xeon).", "r²SCAN single point, 5 runs (11 atoms): from 26 s (168 k-points, light settings) to 88 s (432 k-points) on 4 vCPUs (Intel Xeon), summing to 4.4 min.", "r²SCAN relaxation (11 atoms, 224 k-points, 6 steps): 36 s on 16 vCPUs (Intel Xeon).", "r²SCAN single point with band energies (11 atoms, 240 k-points, bands at 182 k-points): 36 s on 16 vCPUs (Intel Xeon).", "Together these used 37 vCPU-minutes."]}}